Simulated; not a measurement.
{"formula": "CaHfPd2", "space_group": "P4/mmm", "property": "relaxed structure and formation energy", "method": {"name": "r²SCAN", "program": "dft", "known_error": "On alloys and other crystals with few anions or none in our tests, it missed measured formation enthalpies by 0.05 eV per atom and volumes by 1.5% on average. Its competing phases and elements may have used one too. Put on one zero, their energies agreed within 0.13 meV per atom in nine of ten, but about one magnetic run in fifty ended in another state."}, "notes": ["A learned potential took the relaxation's first steps, and DFT finished it. No distortion of lower symmetry was looked for, except any that an order of spins or orbitals brings, so the crystal may be unstable against one.", "The values with spin–orbit coupling rest on a further run, with no atom moved. All the others leave it out.", "The hull is built from a list of measured and predicted phases of these elements, in the same method. Most of those were relaxed by a learned potential and then loosely by DFT, which in a few left the potential's cell as it was.", "In our tests the cohesive energies of 22 transition metals missed by 0.4 eV per atom on average, and a compound carries its elements' errors in proportion.", "The states at the Fermi level are averaged over about 0.1 eV.", "The formation energy is relative to fcc Ca, hcp Hf and fcc Pd (ferromagnetic in r²SCAN, unlike the real metal; the moments lower that metal by about 10 meV per Pd atom)."], "structure": {"cell": {"a": 3.358, "c": 7.178}, "sites": [["Ca", "1a", 0, 0, 0], ["Hf", "1b", 0, 0, 0.5], ["Pd", "2h", 0.5, 0.5, 0.2966]], "relaxed_in": "r²SCAN", "before_relaxation": {"source": "a calculated one from the Open Quantum Materials Database", "space_group": "P4/mmm", "cell": {"a": 3.369, "c": 7.191}, "sites": [["Ca", "1a", 0, 0, 0], ["Hf", "1b", 0, 0, 0.5], ["Pd", "2h", 0.5, 0.5, 0.2953]]}}, "values": {"formation_energy_eV_per_atom": -0.707, "energy_above_hull_meV_per_atom": 0, "cohesive_energy_eV_per_atom": 4.87, "band_gap_eV": 0.0, "states_at_fermi_level_per_eV_per_atom": 0.57, "unenhanced_sommerfeld_coefficient_mJ_per_K2_per_mol_of_atoms": 1.33, "density_g_per_cm3": 8.85, "volume_Å3_per_atom": 20.24, "magnetic_order": "none", "formation_energy_with_spin_orbit_eV_per_atom": -0.706, "band_gap_with_spin_orbit_eV": 0.0, "states_at_fermi_level_with_spin_orbit_per_eV_per_atom": 0.57, "dimensions_of_bonding": 3, "is_polar": false, "nearest_neighbours_Å": {"Hf–Pd": 2.79, "Ca–Pd": 3.19}, "neighbours": {"Ca": "8 Pd at 3.19 Å, 4 Ca at 3.36 Å and 2 Hf at 3.59 Å", "Hf": "8 Pd at 2.79 Å, 4 Hf at 3.36 Å and 2 Ca at 3.59 Å", "Pd": "4 Hf at 2.79 Å, 5 Pd (1 at 2.92 and 4 at 3.36 Å) and 4 Ca at 3.19 Å"}, "lowest_mixture_of_other_formulas": [{"formula": "Ca3Pd2", "space_group": "R-3", "share_of_atoms": 0.417, "formation_energy_eV_per_atom": -0.621, "structure_is_from": "the Materials Project"}, {"formula": "Hf3Pd5", "space_group": "P4/mmm", "share_of_atoms": 0.333, "formation_energy_eV_per_atom": -0.797, "structure_is_by_analogy": true}, {"formula": "HfPd", "space_group": "Cmcm", "share_of_atoms": 0.25, "formation_energy_eV_per_atom": -0.684, "structure_is_from": "the Materials Project"}], "energy_above_that_mixture_meV_per_atom": -11}, "notes_on_the_results": {"notes": ["Another structure of this formula, one built by analogy with a form of MgHfPd₂, in space group Fm-3m, lies 166 meV per atom above the crystal.", "The relaxed crystal is itself among the listed phases, one from OQMD.", "No lower state came from starting with parallel or opposed spins."]}, "run_times": {"relaxation_and_ground_state": ["The learned potential PET-MAD, first guess at the structure, which DFT may not use (4 atoms): 10 s on 4 vCPUs (Intel Xeon).", "r²SCAN single point, 11 runs: from 6 s (4 atoms, 100 k-points, spin-polarised) to 18 s (8 atoms, 192 k-points, spin-polarised, light settings) on 4 vCPUs (AMD EPYC), summing to 1.9 min.", "r²SCAN relaxation (4 atoms, 486 k-points, 5 steps): 13 s on 4 vCPUs (AMD EPYC).", "r²SCAN relaxation (4 atoms, 2,700 k-points, 3 steps): 11 s on 16 vCPUs (AMD EPYC).", "r²SCAN single point with band energies (4 atoms, 576 k-points, bands at 234 k-points): 14 s on 4 vCPUs (AMD EPYC).", "r²SCAN single point with density of states (4 atoms, 1,728 k-points): 14 s on 4 vCPUs (AMD EPYC).", "r²SCAN+SOC single point with density of states (4 atoms, 1,728 k-points): 16 s on 16 vCPUs (AMD EPYC).", "Together these used 18 vCPU-minutes."]}}